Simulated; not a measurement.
{"formula": "MnPt2Te6", "space_group": "C2/m", "property": "plasma frequency and Fermi velocity", "method": {"name": "r²SCAN+rVV10", "program": "The DFT code and BoltzTraP2 26.3.1", "known_error": "In our tests on 28 metals, its plasma frequencies missed the measured ones by 13% in the median and were mostly too high, most of all in the magnets Fe and FeSn, at 1.7 and 2.6 times the measured."}, "notes": ["BoltzTraP2 interpolated the bands from 614 irreducible k-points. The sums over the Fermi surface are at 300 K, without spin–orbit coupling. The plasma frequency is Drude's, unscreened. All electrons are taken to have one mean free path λ, which isn't calculated. Correlations that make electrons heavier are left out.", "These are the figures of the magnetic order that is given, and can change much with that order.", "The remaining notes are on the crystal's structure and ground state.", "r²SCAN+rVV10 can give a metal moments that are too large, or that the real one lacks, and can choose the wrong order."], "structure": {"cell": {"a": 12.263, "b": 3.958, "c": 10.942, "beta": 113.1}, "sites": [["Mn", "2a", 0, 0, 0], ["Pt", "4i", 0.3343, 0, 0.6663], ["Te", "4i", 0.0044, 0, 0.252], ["Te", "4i", 0.3253, 0, 0.4181], ["Te", "4i", 0.3353, 0, 0.9133]], "relaxed_in": "r²SCAN+rVV10", "starting_structure": "a calculated one from the Alexandria database"}, "values": {"plasma_frequency_eV": 2.31, "rms_fermi_velocity_1e5_m_per_s": 4.53, "resistivity_times_mean_free_path_1e-16_ohm_m2": 44.4, "lowest_plasma_frequency_eV": 2.03, "highest_plasma_frequency_eV": 2.47, "resistivity_times_mean_free_path_along_best_axis_1e-16_ohm_m2": 39.0, "resistivity_times_mean_free_path_along_worst_axis_1e-16_ohm_m2": 54.1, "spin_polarisation_of_current_percent": 55}, "ground_state": {"method": "r²SCAN+rVV10", "program": "dft", "energy_above_hull_meV_per_atom": 35, "magnetic_order": "ferromagnetic"}, "notes_on_the_results": {"notes": ["The plasma frequency is 2.47 eV along b, 2.40 at 12° from [10−1] and 2.03 at 5° from [101], with a root mean square of 2.31.", "The resistivity times λ is 39.0 × 10⁻¹⁶ Ω m² at 19° from c, 42.8 along b and 54.1 at 19° from the normal to the bc plane, with a harmonic mean of 44.4.", "The mean plasma frequency is 2.03 eV for the majority spin and 1.09 eV for the minority spin, which add in squares. In these sums the two spins have 0.22 and 0.05 states per eV and atom, with root-mean-square velocities of 4.41 and 5.04 × 10⁵ m/s. With one relaxation time, the current's spin polarisation is 55%, in favour of the majority spin.", "The remaining notes are on the crystal's structure and ground state.", "Spin–orbit coupling takes the ground state's density of states at the Fermi level from 0.28 to 0.34 per eV per atom."]}, "run_times": {"this_property": ["r²SCAN+rVV10 single point with band energies, 5 runs (9 atoms, 432 k-points, spin-polarised): from 35 s (bands at 257 k-points) to 87 s (bands at 614 k-points) on 16 vCPUs, summing to 4.7 min.", "BoltzTraP2, band interpolation and Boltzmann transport, 3 runs (9 atoms, 10 bands): from 4 s (82 irreducible k-points) to 6 s (614 irreducible k-points) on 4 vCPUs (AMD EPYC), summing to 14 s.", "Together these used 76 vCPU-minutes."]}}